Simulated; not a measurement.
{"formula": "In12Ga6Bi", "space_group": "P-1", "property": "electric field gradients and quadrupole couplings", "method": {"name": "r²SCAN", "program": "dft", "known_error": "In our tests on 74 crystals, 83 quadrupole couplings of various elements lay typically 10% from the measured ones, and within 25% four times in five, though small ones can be far off."}, "notes": ["The gradients are for atoms at rest. Vzz is the tensor's principal value of largest size. A coupling is the size of eQVzz/h, for the isotope's tabulated quadrupole moment Q (Stone, IAEA, INDC(NDS)-0833, 2021, and for Bi arXiv:2503.19488). A site's number counts its element's sites in the structure's order. The gradients are calculated with harder PAW data than usual, which can change the gradients at elements other than Bi by about a tenth.", "Spin–orbit coupling is left out, which can move the gradients at and beside In and Bi. In our tests it moved some heavy elements' by next to nothing, and Bi's in Bi₂Se₃ by over half."], "caution": "Some of these results are doubtful; see the notes after them.", "values": {"sites": {"In1": {"Vzz_1e21_V_per_m2": -14.4, "asymmetry": 0.3, "isotope": "115In", "quadrupole_coupling_size_MHz": 270, "highest_NQR_line_MHz": 44.6}, "In2": {"Vzz_1e21_V_per_m2": -6.46, "asymmetry": 0.54, "isotope": "115In", "quadrupole_coupling_size_MHz": 121, "highest_NQR_line_MHz": 19.6}, "In3": {"Vzz_1e21_V_per_m2": 8.96, "asymmetry": 0.12, "isotope": "115In", "quadrupole_coupling_size_MHz": 167, "highest_NQR_line_MHz": 27.9}, "In4": {"Vzz_1e21_V_per_m2": 4.16, "asymmetry": 0.56, "isotope": "115In", "quadrupole_coupling_size_MHz": 77.7, "highest_NQR_line_MHz": 12.6}, "In5": {"Vzz_1e21_V_per_m2": -5.48, "asymmetry": 0.34, "isotope": "115In", "quadrupole_coupling_size_MHz": 102, "highest_NQR_line_MHz": 16.9}, "In6": {"Vzz_1e21_V_per_m2": -5.26, "asymmetry": 0.62, "isotope": "115In", "quadrupole_coupling_size_MHz": 98.2, "highest_NQR_line_MHz": 15.9}, "Ga1": {"Vzz_1e21_V_per_m2": 2.45, "asymmetry": 0.65, "isotope": "69Ga", "quadrupole_coupling_size_MHz": 10.1, "highest_NQR_line_MHz": 5.41}, "Ga2": {"Vzz_1e21_V_per_m2": 3.37, "asymmetry": 0.88, "isotope": "69Ga", "quadrupole_coupling_size_MHz": 13.9, "highest_NQR_line_MHz": 7.81}, "Ga3": {"Vzz_1e21_V_per_m2": -4.32, "asymmetry": 0.97, "isotope": "69Ga", "quadrupole_coupling_size_MHz": 17.9, "highest_NQR_line_MHz": 10.2}, "Bi": {"Vzz_1e21_V_per_m2": 33.7, "asymmetry": 0.4, "Vzz_axis": "at 77° to its shortest bond (to In)", "isotope": "209Bi", "quadrupole_coupling_size_MHz": 344, "highest_NQR_line_MHz": 56.5}}}, "structure": {"cell": {"a": 6.79, "b": 7.297, "c": 9.867, "alpha": 92.38, "beta": 100.61, "gamma": 91.49}, "sites": [["In", "2i", -0.0209, 0.8741, 0.3092], ["In", "2i", 0.1996, 0.4028, 0.0784], ["In", "2i", 0.1657, 0.7676, 0.6155], ["In", "2i", 0.2369, 0.4579, 0.3993], ["In", "2i", 0.3991, 1.0381, 0.2428], ["In", "2i", 0.6226, 0.2197, 0.0429], ["Ga", "2i", 0.1405, 0.481, 0.794], ["Ga", "2i", 0.4785, 0.3493, 0.7658], ["Ga", "2i", 0.4959, 0.8056, 0.4772], ["Bi", "1a", 0, 0, 0]], "relaxed_in": "r²SCAN", "starting_structure": "a calculated one from the Alexandria database"}, "ground_state": {"method": "r²SCAN", "program": "dft", "energy_above_hull_meV_per_atom": 51, "magnetic_order": "none"}, "notes_on_the_results": {"notes": ["By Löwdin's projections, Bi's p orbital along the axis of Vzz holds 0.95 electrons, and the two across it 1.09 each on average. These counts move charge from anions to cations, so they compare only between sites with like neighbours, and to about 0.03 electron. In our tests an imbalance of under 0.2 electron followed the gradient poorly.", "At In1, In2, In3, In4, In5, In6, Ga1, Ga2 and Ga3, a coarser mesh of k-points may change the gradient by up to a quarter, or by 0.04 × 10²¹ V/m² where it is small.", "Where the asymmetry is near 1, Vzz's sign and axis say little.", "The remaining notes are on the crystal's structure and ground state.", "The crystal's relaxation moved far from the starting structure."]}, "run_times": {"this_property": ["r²SCAN single point with electric field gradients (19 atoms, 420 k-points, 800 eV cutoff): 3.8 min on 32 vCPUs (Intel Xeon).", "r²SCAN single point with electric field gradients (19 atoms, 192 k-points, 800 eV cutoff): 4.0 min on 16 vCPUs (Intel Xeon).", "r²SCAN single point (19 atoms, 196 k-points): 84 s on 16 vCPUs (Intel Xeon).", "Together these used 3.5 vCPU-hours."]}}